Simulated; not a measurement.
{"formula": "Ba2FeScO5", "space_group": "P2_1/m", "property": "phonon spectrum", "method": {"name": "harmonic phonons by finite displacements in r²SCAN+U", "program": "The DFT code for the forces and phonopy 4.13 for the interpolation, with our own scripts for the force constants and sums", "known_error": "In our tests of r²SCAN on magnetic insulators, mostly with a U, the highest optical frequency at Γ, without any longitudinal shift, was typically 1% from the measured one and at worst 35% (17 crystals), and the entropy, which lacks the spins' part, up to 22% too low (4)."}, "notes": ["The force constants are from frozen waves at 8 distinct wavevectors, on a superlattice that is at least 11 Å across.", "Its magnetic state has less symmetry than its space group, as has any distortion that comes with it, which can split modes, and where it makes two kinds of one named point, the softer is listed.", "The LO–TO splitting is from Born charges and ε∞ found by perturbation theory with PBEsol+U, on the crystal as relaxed in PBEsol+U, with a U of 3.5 eV on Fe, so the longitudinal modes and the highest frequency are less sure than the rest.", "The optical frequencies at Γ are without the shift of the longitudinal modes.", "The sums over the modes are given whether or not the crystal survives to each temperature, and leave out anharmonicity, thermal expansion and the spins' part.", "An instability between the calculated wavevectors could be missed, as could a weak one to a uniform strain.", "The Debye temperature is that of a Debye spectrum with the same mean frequency, and can lie far from the usual one, which rests on the sound waves.", "The dispersion's lines are in the reciprocal axes of the conventional cell, and run from Γ up to the wave that doubles the primitive cell. A point with * is interpolated, which is least sure for the lowest branches, and can make a real mode imaginary. At ζ = 0 the longitudinal modes have their shift for that direction. The moments make some equivalent directions unlike. Each line is only one of those, and its indices don't say which.", "Wavevectors q are in the reciprocal axes of the conventional cell.", "The remaining notes are on the crystal's structure and ground state.", "In our tests on oxides, the gap in r²SCAN with a U missed measured ones by 0.5 eV on average, and was about as often too wide as too narrow.", "r²SCAN+U can choose the wrong magnetic order, or give one to a crystal that really has none."], "values": {"has_imaginary_modes": false, "highest_frequency_cm-1": 744, "optical_frequencies_at_gamma_cm-1": [51, 83, 83, 86, 86, 87, 100, 114, 116, 120, 120, 138, 142, 144, 148, 149, 152, 186, 192, 195, 206, 214, 215, 243, 243, 257, 270, 271, 278, 284, 286, 290, 293, 310, 312, 325, 329, 368, 379, 389, 404, 514, 530, 569, 571, 582, 604, 622, 692, 718, 734], "highest_longitudinal_frequency_at_gamma_cm-1": 735, "frequencies_at_zone_boundary_cm-1": {"q = (0, 0, 1/2)": [41, 60, 72, 74, 83, 87, 94, 96, 100, 102, 106, 107, 113, 124, 138, 147, 152, 157, 172, 177, 183, 184, 187, 208, 214, 230, 241, 253, 260, 269, 273, 276, 282, 288, 290, 299, 317, 319, 338, 346, 372, 383, 387, 438, 513, 548, 569, 571, 581, 602, 688, 698, 727, 739], "q = (1/2, 0, 0)": [49, 61, 71, 72, 84, 86, 97, 99, 100, 103, 104, 105, 115, 121, 134, 140, 151, 169, 172, 175, 186, 187, 192, 198, 208, 228, 248, 255, 256, 267, 271, 276, 284, 289, 295, 297, 314, 316, 341, 350, 371, 385, 393, 432, 514, 563, 570, 570, 585, 598, 681, 687, 719, 744], "q = (1/2, 0, 1/2)": [62, 70, 71, 74, 77, 82, 86, 91, 102, 110, 115, 121, 127, 133, 136, 146, 153, 160, 165, 170, 175, 179, 186, 198, 200, 213, 234, 242, 255, 263, 272, 279, 285, 297, 299, 315, 316, 323, 327, 337, 364, 369, 399, 426, 513, 569, 571, 587, 604, 625, 662, 671, 722, 738], "q = (0, 1/2, 0)": [70, 70, 74, 74, 78, 78, 81, 81, 105, 105, 112, 112, 139, 140, 150, 150, 166, 166, 193, 193, 203, 203, 208, 208, 216, 216, 223, 223, 256, 256, 267, 268, 279, 279, 295, 295, 313, 313, 352, 352, 375, 375, 425, 425, 534, 535, 575, 575, 610, 610, 692, 693, 718, 718], "q = (1/2, 1/2, 1/2)": [70, 70, 82, 82, 85, 85, 91, 91, 112, 112, 123, 123, 128, 128, 153, 153, 163, 163, 180, 180, 206, 206, 213, 213, 229, 229, 244, 244, 254, 255, 279, 279, 279, 279, 291, 291, 314, 314, 320, 320, 356, 356, 428, 428, 526, 526, 587, 587, 614, 614, 684, 685, 713, 713], "q = (1/2, 1/2, 0)": [74, 74, 79, 79, 89, 89, 96, 96, 101, 101, 104, 104, 145, 145, 162, 162, 173, 173, 186, 186, 200, 201, 211, 212, 227, 227, 238, 238, 261, 261, 272, 272, 277, 277, 299, 299, 310, 311, 328, 329, 378, 378, 422, 423, 531, 531, 574, 574, 604, 605, 691, 692, 722, 722], "q = (0, 1/2, 1/2)": [75, 75, 77, 77, 87, 87, 92, 92, 102, 102, 106, 106, 144, 144, 157, 157, 178, 178, 188, 189, 198, 198, 208, 208, 224, 224, 241, 241, 268, 268, 275, 275, 278, 278, 302, 303, 304, 305, 324, 324, 376, 376, 422, 422, 533, 533, 573, 573, 604, 604, 695, 695, 722, 722]}, "dispersion_cm-1": {"(ζ, 0, 0)": {"ζ = 0": [0, 0, 0, 51, 83, 86, 86, 87, 87, 100, 114, 116, 120, 121, 138, 144, 146, 149, 152, 164, 187, 192, 195, 206, 215, 229, 243, 245, 263, 271, 278, 279, 284, 286, 291, 293, 312, 320, 329, 368, 379, 389, 404, 412, 514, 563, 569, 571, 582, 604, 674, 694, 718, 735], "ζ = 1/4*": [32, 39, 51, 76, 81, 86, 87, 90, 92, 101, 109, 112, 118, 121, 134, 141, 149, 157, 165, 169, 181, 187, 199, 203, 214, 237, 242, 252, 253, 268, 276, 280, 285, 287, 293, 298, 304, 321, 334, 361, 376, 381, 401, 424, 514, 563, 569, 571, 583, 601, 677, 691, 718, 740], "ζ = 1/2": [49, 61, 71, 72, 84, 86, 97, 99, 100, 103, 104, 105, 115, 121, 134, 140, 151, 169, 172, 175, 186, 187, 192, 198, 208, 228, 248, 255, 256, 267, 271, 276, 284, 289, 295, 297, 314, 316, 341, 350, 371, 385, 393, 432, 514, 563, 570, 570, 585, 598, 681, 687, 719, 744]}, "(0, ζ, 0)": {"ζ = 0": [0, 0, 0, 51, 83, 83, 86, 86, 87, 100, 115, 116, 120, 138, 142, 144, 148, 149, 151, 165, 187, 192, 197, 206, 215, 215, 243, 243, 257, 270, 271, 278, 285, 290, 293, 310, 312, 325, 329, 368, 373, 379, 389, 404, 530, 540, 569, 582, 604, 622, 668, 692, 718, 734], "ζ = 1/4*": [43, 47, 60, 79, 80, 81, 82, 83, 95, 96, 114, 117, 135, 140, 144, 151, 156, 162, 169, 171, 184, 198, 207, 213, 214, 223, 232, 243, 245, 252, 254, 279, 281, 282, 301, 309, 323, 324, 346, 350, 357, 387, 400, 423, 532, 537, 571, 580, 605, 618, 678, 692, 717, 728], "ζ = 1/2": [70, 70, 74, 74, 78, 78, 81, 81, 105, 105, 112, 112, 139, 140, 150, 150, 166, 166, 193, 193, 203, 203, 208, 208, 216, 216, 223, 223, 256, 256, 267, 268, 279, 279, 295, 295, 313, 313, 352, 352, 375, 375, 425, 425, 534, 535, 575, 575, 610, 610, 692, 693, 718, 718]}, "(0, 0, ζ)": {"ζ = 0": [0, 0, 0, 51, 83, 86, 86, 87, 87, 100, 114, 116, 120, 121, 138, 144, 145, 149, 152, 165, 187, 192, 195, 206, 215, 230, 243, 245, 266, 271, 276, 278, 284, 286, 290, 293, 312, 312, 329, 368, 379, 389, 402, 422, 514, 548, 569, 571, 582, 604, 684, 703, 718, 734], "ζ = 1/4*": [26, 39, 63, 71, 81, 86, 88, 89, 92, 101, 107, 111, 119, 123, 137, 142, 147, 159, 160, 169, 180, 193, 197, 199, 212, 234, 244, 252, 261, 270, 274, 282, 282, 288, 295, 297, 298, 319, 333, 363, 376, 381, 396, 431, 513, 548, 569, 571, 582, 603, 686, 699, 723, 737], "ζ = 1/2": [41, 60, 72, 74, 83, 87, 94, 96, 100, 102, 106, 107, 113, 124, 138, 147, 152, 157, 172, 177, 183, 184, 187, 208, 214, 230, 241, 253, 260, 269, 273, 276, 282, 288, 290, 299, 317, 319, 338, 346, 372, 383, 387, 438, 513, 548, 569, 571, 581, 602, 688, 698, 727, 739]}}, "density_of_states": {"bin_width_cm-1": 40, "percent_of_modes": [0, 7, 15, 9, 10, 9, 9, 10, 5, 4, 4, 0, 1, 3, 5, 3, 1, 4, 2]}, "mean_frequency_cm-1": 285, "mean_frequency_by_element_cm-1": {"Ba": 101, "Fe": 288, "Sc": 279, "O": 358}, "debye_temperature_of_the_mean_frequency_K": 546, "widest_gap_cm-1": 75, "branch_groups": [{"branches": 44, "range_cm-1": [0, 438], "kinetic_energy_percent": {"O": 48, "Ba": 27, "Sc": 13, "Fe": 11}}, {"branches": 6, "range_cm-1": [513, 626], "kinetic_energy_percent": {"O": 84, "Fe": 14}}, {"branches": 4, "range_cm-1": [645, 744], "kinetic_energy_percent": {"O": 93}}], "zero_point_energy_meV_per_atom": 52.9, "vibrational_free_energy_meV_per_atom": {"50 K": 53, "100 K": 50, "200 K": 37, "298 K": 15, "600 K": -90, "1000 K": -287}, "vibrational_entropy_J_per_K_mol_atoms": {"50 K": 2.2, "100 K": 7.5, "200 K": 17.4, "298 K": 25.1, "600 K": 40.8, "1000 K": 53.1}, "isochoric_heat_capacity_J_per_K_mol_atoms": {"50 K": 4.7, "100 K": 10.9, "200 K": 17.7, "298 K": 20.7, "600 K": 23.7, "1000 K": 24.5}, "isochoric_specific_heat_at_298_K_J_per_g_K": 0.41, "mean_on_site_force_constant_N_per_m": {"Ba": 100, "Fe": 359, "Sc": 238, "O": 155}, "rms_displacement_along_one_axis_at_298_K_Å": {"Ba": 0.086, "Fe": 0.067, "Sc": 0.071, "O": 0.1}, "rms_displacement_along_one_axis_at_0_K_Å": {"Ba": 0.037, "Fe": 0.038, "Sc": 0.041, "O": 0.063}, "rms_displacement_by_axis_at_298_K_Å": {"Ba": {"a": 0.088, "b": 0.09, "c": 0.085}, "Fe": {"a": 0.07, "b": 0.064, "c": 0.066}, "Sc": {"a": 0.073, "b": 0.061, "c": 0.071}, "O": {"a": 0.101, "b": 0.102, "c": 0.098}}}, "structure": {"cell": {"a": 7.171, "b": 5.888, "c": 7.311, "beta": 115.43}, "sites": [["Ba", "2e", 0.1383, 0.25, 0.3659], ["Ba", "2e", 0.6263, 0.25, 0.8837], ["Fe", "2e", 0.6673, 0.25, 0.3403], ["Sc", "2e", 0.1079, 0.25, 0.8786], ["O", "2a", 0, 0, 0], ["O", "2e", 0.384, 0.25, 0.1695], ["O", "2e", 0.791, 0.25, 0.6225], ["O", "4f", 0.2297, 0.004, 0.7445]], "relaxed_in": "r²SCAN+U (U = 2.5 eV on Fe)", "starting_structure": "a guess, made by putting other elements into another crystal's structure, and relaxing or resizing it with learned potentials"}, "ground_state": {"method": "r²SCAN+U", "program": "dft", "energy_above_hull_meV_per_atom": 0, "magnetic_order": "antiferromagnetic"}, "notes_on_the_results": {"notes": ["The zone's boundary is listed only where a wave doubles the cell. The softest mode there has 67% of its kinetic energy on Ba and 15% on O, and moves the atoms mostly along a. Ba moves furthest.", "The forces are those of its calculated antiferromagnetic order at 0 K."]}, "run_times": {"this_property": ["r²SCAN+U single point, 265 runs (spin-polarised): from 23 s (36 atoms, 32 k-points) to 60 s (72 atoms, 16 k-points) on 16 vCPUs (AMD EPYC), summing to 3.1 h.", "PBEsol+U single point, 2 runs (36 atoms, spin-polarised): 11 s (18 k-points) and 35 s (80 k-points) on 16 vCPUs (AMD EPYC).", "PBEsol+U relaxation (36 atoms, 18 k-points, spin-polarised, 7 steps): 35 s on 16 vCPUs (AMD EPYC).", "PBEsol+U single point with band energies, 3 runs (36 atoms, 80 k-points, spin-polarised): from 36 s (bands at 15 k-points) to 94 s (bands at 107 k-points) on 16 vCPUs (AMD EPYC), summing to 3.0 min.", "PBEsol+U DFPT permittivity and Born charges with their ground state (36 atoms, 36 k-points, further k-points of its own for the field's response, spin-polarised): 2.3 min on 16 vCPUs (AMD EPYC).", "phonopy, phonon spectrum and thermal properties from given force constants (18 atoms): 18 s on 4 vCPUs (Intel Xeon).", "phonopy, phonon density of states from given force constants (18 atoms): 7 s on 4 vCPUs (Intel Xeon).", "phonopy, phonon dispersion from given force constants (18 atoms): 2 s on 4 vCPUs (Intel Xeon).", "Together these used 51 vCPU-hours."]}}